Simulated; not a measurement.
{"formula": "CoIrZnGa", "space_group": "F-43m", "property": "orbital make-up of the electronic states", "method": {"name": "r²SCAN, with Löwdin's projections of the states", "program": "our DFT code", "known_error": "In our tests on 61 crystals, our DFT code and VASP agreed within 0.05 eV on a centre and 1 point on a share nine times in ten, but another choice of orbitals often changes a share by 10 to 60% of itself, and typically moves a centre by 0.1 eV, or by 0.3 for an early metal's d and 0.7 for a metal's p."}, "notes": ["Our DFT code projects the states on free atoms' orbitals, made orthogonal by Löwdin's method, and our own script averages over energy, so counts and shares are approximate.", "A shell's centre is the mean energy of the middle 80% of its filled states, over all its element's atoms, and its marks are the means around their 10% and 90% points. Its count includes its share of the bonds, so a formally empty shell has one too.", "In our tests against measurement (in arXiv:1505.05245 and arXiv:2007.11150), r²SCAN put the d states of Zn and Cd 1.6 to 3.2 eV too high.", "Energies are from the Fermi level, and states are counted down to −12 eV, or −17 for Zn 3d, Ga 4s and Ga 4p. A shell may have gaps between its marks, so its centre is a mean and needn't be a level. Weight in a distant band can pull a mark far out, and the centre too.", "Densities of states are of both spins, and are converged to about 5%, except beside narrow peaks and in dips. Those at the Fermi level are averaged over about 0.1 eV, so beside a steep edge they take in its tail.", "The rest of the states lies in shells that aren't named, such as most elements' outer s, or in no orbital, as between the atoms. Most metals' empty p shells aren't projected on, so their neighbours' counts and shares take in part of that weight.", "These states are calculated without spin–orbit coupling, which would split Ir 5d.", "The remaining notes are on the crystal's structure and ground state.", "r²SCAN puts the magnetic metals Cr, Fe and Co too low in energy beside many of their compounds, so one that has been made can seem unstable, most of all where that element is among its competing phases."], "caution": "The crystal's structure or ground state is in some doubt; see the notes after the results.", "structure": {"cell": {"a": 5.919}, "sites": [["Co", "4a", 0, 0, 0], ["Ir", "4b", 0.5, 0.5, 0.5], ["Zn", "4c", 0.25, 0.25, 0.25], ["Ga", "4d", 0.75, 0.75, 0.75]], "relaxed_in": "r²SCAN", "starting_structure": "a calculated one from the Open Quantum Materials Database"}, "values": {"filled_shells": {"Co 3d": {"electrons_per_atom": 7.9, "centre_eV": -1.92, "lower_mark_eV": -4.0, "upper_mark_eV": -0.8}, "Ir 5d": {"electrons_per_atom": 8.3, "centre_eV": -2.98, "lower_mark_eV": -5.9, "upper_mark_eV": -1.2}, "Zn 3d": {"electrons_per_atom": 9.9, "centre_eV": -7.47, "lower_mark_eV": -7.8, "upper_mark_eV": -6.4}, "Ga 4s": {"electrons_per_atom": 1.2, "centre_eV": -7.85, "lower_mark_eV": -10.1, "upper_mark_eV": -3.9}, "Ga 4p": {"electrons_per_atom": 2.7, "centre_eV": -4.48, "lower_mark_eV": -8.0, "upper_mark_eV": -1.3}}, "states_at_the_fermi_level_per_eV_per_atom": 0.23, "mean_states_per_eV_per_atom_in_ranges_from_the_fermi_level": {"−1.5 to 0 eV": 0.83, "−0.3 to 0 eV": 0.26, "0 to 0.3 eV": 0.22, "0 to 1.5 eV": 0.39}, "shares_at_the_fermi_level_percent": {"Co 3d": 37, "Ir 5d": 24, "Ga 4p": 18, "Ga 4s": 3, "Zn 3d": 2, "the rest": 16}, "states_at_the_fermi_level_per_eV_per_atom_of_its_element": {"Co 3d": 0.34, "Ir 5d": 0.22, "Zn 3d": 0.015, "Ga 4s": 0.023, "Ga 4p": 0.16}}, "ground_state": {"method": "r²SCAN", "program": "our DFT code", "energy_above_hull_meV_per_atom": 37, "magnetic_order": "antiferromagnetic"}, "notes_on_the_results": {"notes": ["Within 1.5 eV of the Fermi level the density of states, per eV and atom and averaged over about 0.1 eV, is highest (1.53) at −0.85 eV. It stays above half of that from −2.68 to −0.63 eV, which reaches beyond those 1.5 eV. Within 1.5 eV of the Fermi level it is lowest (0.20) at the upper end of that range.", "The remaining notes are on the crystal's structure and ground state.", "Only some starts reach its moments, and DFT often gives such a metal moments that the real one lacks, so this one's may not be real."]}, "run_times": {"this_property": ["Our DFT code, r²SCAN single point with density of states (8 atoms, 10×10×10 k-mesh, 18×18×18 k-mesh for the density of states, spin-polarised): 68 s on 16 vCPUs (AMD EPYC)."]}}